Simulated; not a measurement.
{"formula": "CeP2S6", "space_group": "P4_2/m", "property": "refractive index and optical absorption", "method": {"name": "r²SCAN+rVV10 by independent particles, moved to HSE06's gap, without excitons, local fields, phonons or spin–orbit coupling", "program": "dft", "known_error": "In our tests on 54 crystals with direct gaps over 1.2 eV, it missed the refractive index measured below the gap by 3% on average, while Abbe numbers were about a quarter too high, and absorption near the edge was often only half the measured."}, "notes": ["r²SCAN+rVV10 misplaces the f levels of Ce, so the transitions from or to them are unreliable.", "The onsets share the error of HSE06's gap. In our three tests on gaps that end in an empty f level, HSE06 without spin–orbit coupling lay 0 to 1.1 eV above the measured optical gap.", "The remaining notes are on the crystal's structure and ground state.", "r²SCAN leaves the 4f electron of trivalent Ce at the Fermi level, which can make an insulator a metal. A partly filled 4f shell has several states in r²SCAN, and a calculation can end in one that is up to 0.1 eV per atom above the lowest."], "caution": "Some of these results are doubtful; see the notes after them.", "values": {"refractive_index_at_long_wavelengths": 2.58, "electronic_permittivity": 6.66, "refractive_index_at_589_nm": 2.78, "refractive_index_at_589_nm_by_polarisation": {"across c": 2.76, "along c": 2.83}, "birefringence_at_long_wavelengths": 0.256, "birefringence_at_589_nm": 0.073, "abbe_number": null, "onset_of_direct_absorption_at_1_per_μm_eV": 1.77, "onset_above_band_gap_eV": 0.04, "onset_of_direct_absorption_at_10_per_μm_eV": 1.86, "direct_absorption_at_589_nm_per_μm": 22, "efficiency_of_an_ideal_solar_cell_0.5_μm_thick_by_direct_absorption_percent": 27.2}, "structure": {"cell": {"a": 6.809, "c": 9.843}, "sites": [["Ce", "2e", 0, 0, 0.25], ["P", "4j", 0.0617, 0.347, 0], ["S", "4j", 0.1821, 0.8268, 0], ["S", "8k", 0.2215, 0.3209, 0.1707]], "relaxed_in": "r²SCAN+rVV10", "starting_structure": "a guess, made by putting other elements into another crystal's structure, and relaxing or resizing it with learned potentials"}, "ground_state": {"method": "r²SCAN+rVV10", "program": "dft", "energy_above_hull_meV_per_atom": 21, "magnetic_order": "none"}, "notes_on_the_results": {"notes": ["Every transition is moved up by 0.73 eV, which makes the least direct gap 1.75 eV, as in HSE06. That is also its band gap, to within 0.02 eV.", "The transition across r²SCAN+rVV10's least direct gap, at R, is weak: its Kane energy 2|p|²/m is 0.09 eV, as a mean over polarisations (0.10 across c and 0.08 along c). That is summed over the 4 transitions within about 0.03 eV of the lowest. No transition at that point up to 3.0 eV higher has a mean Kane energy of 1 eV.", "The polarisations' onsets lie close together: their spread, from where one reaches 1 per μm to where all do, is 0.01 eV.", "Up to 9 eV, the mean ε₂, smoothed by 0.1 eV, has peaks of 6.7 at 2.0 eV, 7.6 at 6.5 eV and 7.0 at 7.6 eV.", "Light of 589 nm lies above the direct gap, so the index there is the real part of a complex one, which we haven't tested and which can change fast with the wavelength. The mean index doesn't rise from 656 nm to 486, where it is 3.77 and 2.15, so it has no Abbe number.", "Sunlight (AM1.5G) offers 21.6 mA/cm² above the band gap of 1.73 eV, of which a film 500 nm thick on a mirror, with no reflection at its front, absorbs 20.6. With only the radiative loss of a perfect absorber with that gap, a film's efficiency would be 27.2%.", "Spin–orbit coupling, which is left out, narrows the least direct gap by 0.12 eV, and may move the onsets by as much.", "The remaining notes are on the crystal's structure and ground state.", "At its size, the gap in r²SCAN+rVV10 is typically 20 to 40% too narrow, by our tests, and can be under half the real one.", "Its Ce comes out tetravalent, with no moment, which is doubtful in a compound without N, O, F or Cl: in our tests Ce was trivalent in all 30 such compounds that had a gap and a measured structure, though most of their formulas ask for that. So the real crystal, if it exists, may have moments on Ce, and then a narrower gap or none, whatever the method's usual error."]}, "run_times": {"this_property": ["HSE06 single point (18 atoms, 32 k-points): 53 s on 16 vCPUs (AMD EPYC).", "r²SCAN+rVV10 single point with independent-particle optics (18 atoms, 36 k-points, 18-point k-mesh for the optics, 165 bands, k·p interpolation between the k-points): 82 s on 4 vCPUs (Intel Xeon).", "r²SCAN+rVV10 single point with independent-particle optics (18 atoms, 36 k-points, 1 k-point for the optics, 52 empty bands): 85 s on 4 vCPUs (Intel Xeon).", "Together these used 25 vCPU-minutes."]}}